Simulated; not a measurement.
{"formula": "Ni3PtSi4", "space_group": "P2_1/m", "property": "Bader charges", "method": {"name": "r²SCAN, with Bader's analysis of the density", "program": "our DFT code", "known_error": "In our tests on over 100 crystals, our DFT code's and VASP's mean charges of an element differed by 0.01 e in the median, and by about 0.3 e at most, in perchlorates, where our DFT code's match a calculation with all the electrons."}, "notes": ["Sites are numbered by element in the order of the structure's list, and are given only where an element's atoms differ by 0.05 e or more.", "A Bader charge is not an oxidation state: in a salt it's usually smaller, and in an alloy it also counts how the atoms share the space.", "Our own script averages the atoms' charges, and gives any maximum of the density on a bond between two like atoms of a non-metal or metalloid to those atoms.", "Electrons between the atoms, as in an electride, count as an atom's unless the density has a maximum there.", "The values leave out spin–orbit coupling."], "structure": {"cell": {"a": 5.217, "b": 3.423, "c": 11.401, "beta": 90.28}, "sites": [["Ni", "2e", 0.0028, 0.25, 0.3506], ["Ni", "2e", 0.5063, 0.25, 0.9011], ["Ni", "2e", 0.5065, 0.25, 0.4096], ["Pt", "2e", 0.0048, 0.25, 0.8423], ["Si", "2e", 0.1781, 0.25, 0.5401], ["Si", "2e", 0.2009, 0.25, 0.0415], ["Si", "2e", 0.6632, 0.25, 0.219], ["Si", "2e", 0.676, 0.25, 0.6957]], "relaxed_in": "r²SCAN", "starting_structure": "an ordered model of a disordered alloy, made by putting other elements into a structure from the Materials Project or the Crystallography Open Database and relaxing it with the learned potential PET-OMat"}, "values": {"mean_charges_e": {"Ni": -0.42, "Pt": -1.47, "Si": 0.68}, "charges_of_unlike_sites_e": {"Ni1": -0.43, "Ni2": -0.33, "Ni3": -0.5, "Si1": 0.5, "Si2": 1.0, "Si3": 0.58, "Si4": 0.65}, "mean_basin_volumes_Å3": {"Ni": 12.0, "Pt": 19.9, "Si": 11.5}}, "ground_state": {"method": "r²SCAN", "program": "our DFT code", "energy_above_hull_meV_per_atom": 6, "magnetic_order": "none"}, "run_times": {"this_property": ["Our DFT code, r²SCAN single point with Bader charges (16 atoms, 420 k-points): 51 s on 16 vCPUs (Intel Xeon)."]}}